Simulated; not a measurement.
{"formula": "AgFe2Mo3O12", "space_group": "P-1", "property": "band gap and magnetic moments under pressure", "method": {"name": "r²SCAN+U (U = 2.5 eV on Fe and 2.7 eV on Mo), from cells of slightly less and more volume with the shape and atoms relaxed, at 0 K", "program": "dft", "known_error": "In our tests of r²SCAN on nine mostly stiff crystals without moments, the gap's dE/d ln V was on average 1.0 eV from the measured one and its dE/dP 7 meV per GPa, though a soft crystal's error per GPa can be many times that, and those tests say nothing of a magnet's slopes."}, "notes": ["The remaining notes are on the crystal's structure and ground state.", "In our tests on oxides, the gap in r²SCAN with a U missed measured ones by 0.5 eV on average, and was about as often too wide as too narrow.", "r²SCAN+U can choose the wrong magnetic order, or give one to a crystal that really has none."], "caution": "Some of these results are doubtful; see the notes after them.", "structure": {"cell": {"a": 6.914, "b": 6.946, "c": 10.985, "alpha": 83.5, "beta": 81.46, "gamma": 81.69}, "sites": [["Ag", "2i", 0.0916, 0.352, 0.2831], ["Fe", "2i", 0.2717, 0.2702, 0.6063], ["Fe", "2i", 0.3233, 0.6832, 0.9939], ["Mo", "2i", 0.2063, 0.2197, 0.9523], ["Mo", "2i", 0.2166, 0.7856, 0.3166], ["Mo", "2i", 0.3979, 0.7386, 0.6455], ["O", "2i", 0.0066, 0.717, 0.4193], ["O", "2i", 0.0313, 0.7073, 0.9709], ["O", "2i", 0.1726, 0.0301, 0.2644], ["O", "2i", 0.2026, 0.2367, 0.79], ["O", "2i", 0.2394, 0.5622, 0.6266], ["O", "2i", 0.2503, 0.6413, 0.1901], ["O", "2i", 0.2873, 0.9793, 1.0011], ["O", "2i", 0.2986, 0.9802, 0.5988], ["O", "2i", 0.3493, 0.3197, 0.4217], ["O", "2i", 0.3759, 0.3725, 0.987], ["O", "2i", 0.4045, 0.7267, 0.8026], ["O", "2i", 0.4358, 0.7459, 0.3911]], "relaxed_in": "r²SCAN+U (U = 2.5 eV on Fe and 2.7 eV on Mo)", "starting_structure": "a calculated one from the Materials Project"}, "values": {"gap_slope_with_pressure_meV_per_GPa": null, "gap_slope_with_log_volume_eV": null, "least_direct_gap_slope_with_log_volume_eV": null, "log_moment_slope_with_log_volume": null, "hydrostatic_bulk_modulus_GPa": null}, "ground_state": {"method": "r²SCAN+U", "program": "dft", "energy_above_hull_meV_per_atom": 19, "band_gap_eV": 0.76, "magnetic_order": "antiferromagnetic"}, "notes_on_the_results": {"notes": ["Under pressure the structure rearranges, with atoms moving by up to 0.55 Å, so the numbers that follow may be far off, and don't count as results. With 2% less and more volume (steps of 0.02 in ln V), and the shape and atoms relaxed, in the same magnetic order, the pressure changes by +0.98 and −0.18 GPa, which is a bulk modulus of 28.8 GPa. Each 1% of volume changes a by 0.25%, b by 0.22% and c by 0.59%, and the angles too. The r²SCAN+U gap changes by +21 meV when squeezed and by −74 meV when stretched. Those make no single slope. The squeezed side alone gives a dE/d ln V of −1.05 eV and the stretched side −3.70, and neither counts as a result. The least direct gap changes by +21 meV when squeezed and by −72 meV when stretched. Those make no single slope. The squeezed side alone gives a dE/d ln V of −1.04 eV and the stretched side −3.62, and neither counts as a result. The integral of the spin density's size, which is 0.50 μB per atom, changes by −0.10% when squeezed and by +0.15% when stretched, so d ln m/d ln V is 0.06."]}, "run_times": {"this_property": ["r²SCAN+U relaxation in a fixed cell, 11 runs (72 atoms, 48 k-points, spin-polarised): from 23 min (8 steps) to 43 min (11 steps) on 16 vCPUs (AMD EPYC), summing to 6.3 h.", "r²SCAN+U single point with band energies, 3 runs (72 atoms, 48 k-points, spin-polarised): from 6.2 min (bands at 53 k-points) to 10 min (bands at 23 k-points) on 16 vCPUs (AMD EPYC), summing to 23 min.", "Together these used 107 vCPU-hours."]}}